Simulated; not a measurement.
{"material": "amorphous Zr₂Al₂O₇", "defect": "Sc in place of Al", "method": "These results are calculated by density functional theory, in the hybrid HSE06 unless a key names another functional. The film is modelled by 6 periodic cells, with no surface, which were chosen from 8 for a low energy and a wide gap. First the learned potential PET-MAD-S 1.6 quenched them from the melt at about 60 K/ps, with springs to keep hot anions from pairing. r²SCAN then aged each by keeping whichever of over 100 local disturbances lowered it, and r²SCAN+rVV10 relaxed it to zero stress. Plain r²SCAN then relaxed its atoms once more. Each site is a random Al atom of a cell. The film only relaxes about the defect, and isn't melted or annealed with it, so an impurity that was there during growth may be bonded otherwise. Our plane-wave PAW DFT code relaxed each charge at fixed volume and spin, first in r²SCAN (500 eV) from distorted starts and from the neighbouring charges' structures, and then in HSE06 (450 eV) from the best of those, at Γ. Spin–orbit coupling and zero-point motion are left out. Charged cells have Kumagai and Oba's correction, and vertical levels that of Gake et al., both in our own code, with the film's dielectric constants from perturbation theory in r²SCAN, at Γ in one to three of its cells.", "known_error": "In our tests, mostly on vacancies, H and main-group guests in oxides and nitrides, a site's thermodynamic level in HSE06 moved by 0.05 eV in VASP at the same structures (root mean square), by 0.2 in a cell four times as large, and by 0.2 with 60% more starts, which moved a mean of six sites by 0.1. Most hardly moved, and a few by 1 eV or more. Those starts moved HSE06's vertical levels by 0.4 eV, and formation energies in both HSE06 and r²SCAN by 0.2, apart from two sites in Si₃N₄. Where we compared them, HSE06's gaps of such cells lay from about 1.5 eV under measured ones (SiO₂ and AlN) to about 1 over (Nb₂O₅), so whether a level near an edge is in a real film's gap isn't settled.", "check_against_measurements": "In HSE06, eleven vertical levels in amorphous oxides were 0.9 eV from measured absorption, photoemission and detrapping energies (root mean square), which misses our bar of 0.6, though an absorption also has the attraction that these leave out. The error in a change was 1.2 eV, against 2.1 for predicting none. HSE06's thermodynamic levels in two silicate glasses failed against redox potentials in melts: under 80% of pairs were in order, and changes were worse than predicting none. A melt compensates each charge and these cells don't, and the errors follow the defect's charge, by about 1 eV for each unit.", "definitions": "A level is the Fermi level at which two relaxed charges are equal in energy, whatever barrier lies between them. A vertical level keeps the atoms of its first charge, and has no attraction between electron and hole. Each method's edges are its own highest filled and lowest empty levels of the same cell with nothing added. They can be tail states, and they and the film's own traps can lie on the miscoordinated atoms that a fast quench leaves. U is the level at which a charge gains an electron less that at which it loses one. It is given only at sites where every carrier is on or beside the defect, and the spin on the Sc changes in both steps with no bond between anions made or broken, so its mean needn't be the difference of the mean levels. A carrier counts as spread if under about half of it lies in a sphere of 15 atoms' volume. So small a cell can't hold a shallow, hydrogen-like state. A state with no unpaired electron is spin-restricted. Each method has its own state of each charge, which is the lowest that it found, except that one with a spread carrier has to be 0.7 eV lower to count, and one with a carrier trapped elsewhere 0.5 eV. Charges that weren't tried can be lower, as the film itself can trap further carriers. A bond is any contact within 0.45 Å of the covalent radii's sum that no third atom bridges at over 80°. Formation energies have the Fermi level at the method's own valence edge, and exchange atoms with hcp Sc and fcc Al. They leave out what the glass itself gained, where undoing the defect shows a gain. If the Sc held all the change, its formal valence would be the charge plus 3. An atom's spin or share is that in its Voronoi cell.", "charges_tried": ["+1", "0", "−1"], "site": "1 of 6", "place_angstrom": [6.76, 8.61, 7.38], "bonds_of_the_Al_that_was_there_in_r2scan": "O at 1.75, O at 1.83, O at 1.85, O at 1.85, O at 1.89 Å", "the_host_cells_atoms_by_number_of_bonds_in_r2scan": {"Al": {"4": 6, "5": 12, "6": 2}, "O": {"3": 49, "4": 20, "5": 1}, "Zr": {"5": 1, "6": 5, "7": 11, "8": 3}}, "structure_before_relaxing_made_from_the_r2scan_host": {"lattice_angstrom": [[10.687, 0.014, -0.02], [0.013, 10.925, -0.003], [-0.019, -0.003, 10.468]], "positions_angstrom": {"Al1": [6.93, 5.65, 7.02], "Al2": [1.57, 10.05, 5.78], "Al3": [-0.47, 3.11, 3.59], "Al4": [4.49, 10.68, 9.73], "Al5": [6.2, 10.56, 2.06], "Al6": [4.22, 9.47, 6.69], "Al7": [9.28, 9.75, 7.52], "Al8": [1.66, 5.19, 5.63], "Al9": [7.29, 9.53, 4.71], "Al10": [7.59, 9.87, 10.31], "Al11": [4.49, 6.7, 8.56], "Al12": [7.41, 6.09, 4.16], "Al13": [9.52, 4.32, 1.08], "Al14": [3.92, 2.64, 0.07], "Al15": [1.07, 5.98, 2.55], "Al16": [9.47, 0.79, 5.26], "Al17": [6.32, 3.26, 4.87], "Al18": [4.49, 6.58, 5.16], "Al19": [0.92, 8.93, 2.6], "O20": [3.4, 10.61, 5.44], "O21": [5.0, 8.1, 7.64], "O22": [8.96, 2.8, 2.08], "O23": [4.42, 8.3, 1.84], "O24": [9.03, 2.48, 4.87], "O25": [7.28, 6.44, 2.33], "O26": [1.85, 5.67, 0.85], "O27": [8.64, 0.37, 6.73], "O28": [8.76, 5.89, 5.44], "O29": [1.59, 9.46, 4.12], "O30": [7.3, 7.07, 8.02], "O31": [1.84, 4.18, 7.26], "O32": [-0.1, 4.56, 2.58], "O33": [3.35, 9.39, 9.82], "O34": [4.6, 3.74, 5.22], "O35": [5.9, 10.43, 0.28], "O36": [7.5, 9.87, 8.48], "O37": [0.56, 0.66, 5.73], "O38": [7.86, 1.96, 8.69], "O39": [0.34, 3.85, 5.24], "O40": [8.67, 10.65, 4.12], "O41": [4.57, 6.05, 3.49], "O42": [3.37, 0.95, -0.08], "O43": [6.15, 1.55, 5.48], "O44": [7.76, 4.23, 10.83], "O45": [3.23, 2.04, 6.56], "O46": [9.56, 6.17, 0.76], "O47": [4.72, 6.81, 10.28], "O48": [3.39, 5.73, 6.22], "O49": [5.83, 9.82, 3.61], "O50": [10.38, 10.58, 8.75], "O51": [10.85, 1.46, 3.15], "O52": [6.22, 6.38, 5.51], "O53": [2.86, 2.98, 1.46], "O54": [1.32, 1.43, 8.67], "O55": [3.83, 11.28, 2.9], "O56": [-0.14, 3.57, 10.28], "O57": [8.04, 7.96, 3.96], "O58": [2.02, 7.59, 2.29], "O59": [8.65, 0.41, 0.11], "O60": [5.28, 2.63, 3.27], "O61": [5.44, 5.22, 8.05], "O62": [10.5, 7.3, 3.24], "O63": [6.11, 9.84, 6.15], "O64": [4.06, 8.25, 5.14], "O65": [10.73, 9.19, 6.3], "O66": [0.7, 6.62, 6.08], "O67": [2.1, 5.26, 3.86], "O68": [5.67, 2.58, 10.62], "O69": [5.45, 2.52, 7.94], "O70": [8.13, 8.13, -0.07], "O71": [1.08, 8.46, 9.91], "O72": [8.28, 4.87, 8.16], "O73": [7.13, 3.94, 6.31], "O74": [0.46, 0.96, 0.63], "O75": [10.11, 9.51, 1.95], "O76": [4.85, 10.79, 8.02], "O77": [7.09, 1.13, 2.26], "O78": [2.7, 6.63, 8.82], "O79": [5.02, 4.55, 1.55], "O80": [10.09, 2.78, 7.62], "O81": [0.17, 5.92, 8.7], "O82": [8.25, 8.75, 6.21], "O83": [7.69, 9.65, 1.75], "O84": [3.33, 3.76, 9.31], "O85": [1.99, 10.05, 1.59], "O86": [2.6, 2.41, 3.89], "O87": [2.4, 9.23, 7.21], "O88": [7.17, 4.32, 3.7], "O89": [9.74, 8.08, 8.17], "Zr90": [3.94, 3.85, 7.23], "Zr91": [2.01, 1.23, 2.18], "Zr92": [6.78, 3.53, 9.09], "Zr93": [1.47, 4.69, 9.6], "Zr94": [6.59, 0.8, 7.35], "Zr95": [9.14, 0.49, 2.08], "Zr96": [9.2, 3.98, 6.33], "Zr97": [3.71, 4.08, 3.12], "Zr98": [3.67, 9.29, 3.45], "Zr99": [9.92, 1.6, 9.38], "Zr100": [9.8, 7.68, 5.22], "Zr101": [2.82, 7.72, 0.36], "Zr102": [8.96, 6.59, 9.25], "Zr103": [1.26, 2.2, 6.86], "Zr104": [5.43, 6.49, 1.69], "Zr105": [4.16, 1.43, 4.74], "Zr106": [1.51, 10.52, 9.91], "Zr107": [8.81, 7.86, 1.89], "Zr108": [6.8, 3.1, 1.9], "Zr109": [1.06, 7.73, 7.9], "Sc110": [6.76, 8.61, 7.38]}}, "gap_in_hse06_ev": 5.54, "gap_in_r2scan_ev": 4.32, "levels": [{"charges": "+1/0", "above_valence_edge_in_hse06_ev": 0.91, "below_conduction_edge_in_hse06_ev": 4.64, "above_valence_edge_in_r2scan_ev": 0.17, "notes_on_hse06": ["Here a carrier lies mainly on the film's atoms beyond the defect's first neighbours at charge +1, in a trap that the film has anyway or that the defect made."]}, {"charges": "0/−1", "above_valence_edge_in_hse06_ev": 4.99, "below_conduction_edge_in_hse06_ev": 0.56, "above_valence_edge_in_r2scan_ev": 4.04, "notes_on_hse06": ["Here a carrier lies mainly on the film's atoms beyond the defect's first neighbours at charge −1, in a trap that the film has anyway or that the defect made."]}], "states_in_hse06": [{"charge": "+1", "unpaired_electrons": 1, "carriers": "some trapped elsewhere in the film", "lowest_of_the_charges_tried_at_fermi_levels": "below 0.91 eV", "formation_energy_in_r2scan_ev": -0.56, "correction_included_in_hse06_ev": 0.2, "bonds_of_the_added_Sc": "O at 1.93, O at 2.00, O at 2.02, O at 2.03, O at 2.08, O at 2.62 Å", "atoms_with_most_spin": [{"atom": "O50", "spin": 0.5, "from_the_added_atom_angstrom": 4.5, "bonds": "Al at 1.93, Zr at 2.14, Zr at 2.21 Å"}, {"atom": "O54", "spin": 0.5, "from_the_added_atom_angstrom": 6.4, "bonds": "Zr at 2.16, Zr at 2.19, Zr at 2.23 Å"}], "other_minima": [{"uncorrected_energy_over_this_in_hse06_ev": 0.52, "unpaired_electrons": 1}, {"uncorrected_energy_over_this_in_hse06_ev": 0.71, "unpaired_electrons": 1}], "unpaired_electrons_tried_in_either_method": [1], "starts": {"HSE06": 3, "r²SCAN": 12}, "largest_force_ev_per_angstrom": 0.013, "relaxed_positions_of_atoms_that_moved_over_0.15_angstrom": {"O21": [4.8, 7.94, 7.54], "O30": [7.23, 6.92, 8.19], "O36": [7.68, 10.03, 8.52], "O42": [3.42, 0.93, -0.22], "O54": [1.25, 1.18, 8.49], "O74": [0.6, 1.03, 0.58], "O76": [5.02, 10.59, 8.02], "Zr103": [1.23, 2.25, 6.62]}}, {"charge": "0", "unpaired_electrons": 0, "lowest_of_the_charges_tried_at_fermi_levels": "above 0.91 eV and below 4.99 eV", "formation_energy_in_r2scan_ev": -0.39, "bonds_of_the_added_Sc": "O at 1.93, O at 2.00, O at 2.03, O at 2.06, O at 2.08, O at 2.66 Å", "unpaired_electrons_tried_in_either_method": [0], "starts": {"HSE06": 1, "r²SCAN": 10}, "largest_force_ev_per_angstrom": 0.021, "relaxed_positions_of_atoms_that_moved_over_0.15_angstrom": {"Al2": [1.43, 10.0, 5.84], "Al5": [6.13, 10.67, 2.16], "Al11": [4.4, 6.58, 8.55], "Al19": [0.9, 8.93, 2.78], "O20": [3.24, 10.56, 5.26], "O21": [4.72, 7.98, 7.58], "O23": [4.23, 8.16, 1.85], "O29": [1.0, 8.94, 4.49], "O30": [7.13, 6.91, 8.25], "O33": [3.36, 9.42, 10.02], "O36": [7.59, 10.01, 8.61], "O42": [3.45, 0.97, -0.26], "O49": [5.93, 9.52, 3.54], "O54": [1.32, 1.53, 8.51], "O55": [4.39, 11.27, 2.81], "O58": [1.77, 7.59, 2.11], "O59": [8.77, 0.47, 0.18], "O62": [10.37, 7.1, 3.22], "O63": [6.05, 9.93, 6.05], "O65": [10.7, 9.15, 6.6], "O74": [0.79, 0.78, 0.49], "O76": [4.95, 10.6, 8.06], "O85": [2.16, 10.16, 2.48], "O87": [2.34, 9.48, 7.36], "O89": [9.61, 8.06, 8.36], "Zr98": [3.87, 9.33, 3.45], "Zr100": [9.93, 7.76, 5.18], "Zr103": [1.21, 2.25, 6.67], "Zr106": [1.67, 10.61, 9.49], "Zr109": [0.91, 7.7, 8.0], "Sc110": [6.64, 8.62, 7.52]}}, {"charge": "−1", "unpaired_electrons": 1, "carriers": "some trapped elsewhere in the film", "lowest_of_the_charges_tried_at_fermi_levels": "above 4.99 eV", "formation_energy_in_r2scan_ev": 3.65, "correction_included_in_hse06_ev": -0.01, "bonds_of_the_added_Sc": "O at 1.92, O at 2.00, O at 2.02, O at 2.06, O at 2.08, O at 2.68 Å", "atoms_with_most_spin": [{"atom": "Zr106", "spin": 0.45, "from_the_added_atom_angstrom": 5.7, "bonds": "O at 2.11, O at 2.13, O at 2.18, O at 2.20, O at 2.20, O at 2.43, O at 2.44 Å"}, {"atom": "Zr109", "spin": 0.26, "from_the_added_atom_angstrom": 5.1, "bonds": "O at 2.07, O at 2.10, O at 2.17, O at 2.22, O at 2.23, O at 2.23, O at 2.32 Å"}], "other_minima": [{"uncorrected_energy_over_this_in_hse06_ev": 0.14, "unpaired_electrons": 1}], "unpaired_electrons_tried_in_either_method": [1], "starts": {"HSE06": 2, "r²SCAN": 9}, "largest_force_ev_per_angstrom": 0.014, "relaxed_positions_of_atoms_that_moved_over_0.15_angstrom": {"Al5": [6.14, 10.66, 2.16], "Al19": [0.91, 8.89, 2.77], "O20": [3.24, 10.57, 5.24], "O21": [4.73, 7.98, 7.57], "O29": [0.99, 8.98, 4.48], "O30": [7.14, 6.91, 8.23], "O36": [7.58, 10.02, 8.6], "O49": [5.95, 9.51, 3.55], "O54": [1.31, 1.55, 8.56], "O55": [4.42, 11.24, 2.8], "O62": [10.43, 7.15, 3.18], "O63": [6.04, 9.93, 6.05], "O65": [10.69, 9.21, 6.58], "O74": [0.71, 0.83, 0.5], "O76": [4.95, 10.62, 8.07], "O85": [2.16, 10.16, 2.43], "O86": [2.66, 2.32, 3.79], "O87": [2.36, 9.48, 7.32], "O89": [9.62, 8.09, 8.35], "Zr91": [1.99, 1.22, 2.03], "Zr98": [3.86, 9.31, 3.41], "Zr100": [9.97, 7.79, 5.2], "Zr106": [1.63, 10.5, 9.41], "Zr109": [0.95, 7.78, 8.05], "Sc110": [6.64, 8.63, 7.52]}}]}